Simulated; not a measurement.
{"defect": "a vacancy of O", "place": "0.5 Å into the monoclinic ZrO₂ from interface 2, monoclinic ZrO₂(001) over amorphous SiO₂", "stack": "monoclinic ZrO₂(001) on amorphous SiO₂", "series": ["the O vacancy in a stack of monoclinic ZrO₂(001) on amorphous SiO₂, by its depth at interface 2, monoclinic ZrO₂(001) over amorphous SiO₂"], "model": "The clean cell has 267 atoms and is 11.6 × 11.7 Å in the plane. It repeats 13 Å of monoclinic ZrO₂ and 14 Å of amorphous SiO₂, with no vacuum. The periodic stack has 13 Å of monoclinic ZrO₂(001), at its own lattice, and 14 Å of amorphous SiO₂, with two abrupt interfaces and no hydrogen. The glass was melted and quenched between the crystal's faces, with springs to keep the crystal whole, on the learned potential NEP89, and then annealed on the learned potential PET-MAD, while a restraint kept the layers from polarising along the normal. This one was chosen from 8 that r²SCAN relaxed, by their energies, gaps, built-in fields and odd coordinations. It was made with Hf, of which Zr then replaced all. r²SCAN aged it by keeping whichever of 419 local disturbances lowered it, and relaxed its atoms and its period. It is one model of many possible local structures.", "method": "Plane-wave PAW DFT in our DFT code, with waves that fade out about a cutoff of 510 eV and end at 561, the one k-point (¼, ¼, ¼) and 0.01 eV of Gaussian smearing. The meta-GGA r²SCAN and the screened hybrid HSE06 each relaxed all the atoms, at a fixed lattice. The learned potential PET-MAD, which knows no charge, relaxed 44 starts near this site and proposed 12 forms. Rough neutral single points, and then the relaxed states' orbitals, suggested which charges could be stable with the Fermi level between about -0.6 and 6.8 eV on HSE06's scale below. No charge past ±4 was tried, nor past ±2 in a cell that differs from the clean one only by an O atom or an added H. r²SCAN relaxed the likeliest forms, and some that were built by rule, with the charge +2, +1 or 0. In each charge that it held, it also relaxed any new form among the lowest two that another learned potential found from those forms and 32 or more distortions. That search had two rounds, whose starts and forms are counted together, repeats included. The second had more and other distortions, and handed up to twice as many forms to r²SCAN. HSE06 relaxed the lowest of them and further starts, with the charge +2, +1 or 0. Each charge's lowest state was then solved again, in every functional, with a free spin and a search for lower electronic states. A charge counts only if it stays at the defect. Its periodic images are removed by this study's own solution of Komsa and Pasquarello's model, with a Gaussian charge and a fitted dipole between layers of calculated permittivity, lined up at the far atoms. As a check, HSE06 relaxed each state again in a cell of twice the area, without that search. A layer's band edges are calculated apart, in the same functional on a k-mesh, and lined up by the potential at its inner atoms. They are the bulk material's, and lack a thin layer's confinement, though a monolayer's are those of the lone sheet. A crystal's have r²SCAN's shift from spin–orbit coupling, which nothing else has, and a glass's lie in the tails of its bands. No energy has vibrations or temperature.", "known_errors": "Against 10 measured levels of dangling bonds at Si and SiC under SiO₂, HSE06 was 0.58 eV off on average (28% of the gap). That failed our check, as it did no better between like cases than predicting no change. On Si its +1/0 levels were on average 0.31 eV too low (28%), and its 0/−1 levels 0.13 eV too high (12%). On SiC those of a C adatom over a second-layer C, which may not be the measured centre, were 2.01 eV too high (62%). Against 46 measured levels of main-group defects in bulk crystals, placed in the middle of such stacks' channels, HSE06 gave a value for 43, and was 0.13 eV off on average (7% of the gap). That missed our marks, but beat predicting no change between like cases. Against 24 measured levels of transition metals placed likewise, HSE06 was 0.18 eV off on average (13% of the gap). That passed our check. Against 9 measured levels in insulators, which are less surely assigned, HSE06 gave a value for 7, and was 0.54 eV off on average (8% of the insulator's calculated gap), mostly too low. That missed our marks, but beat predicting no change between like cases. Against 36 measured valence offsets at insulators, HSE06 was 0.73 eV off on average (36% of their size), mostly too low. That missed our marks, but beat predicting no change between like cases. HSE06's isotropic hyperfine couplings were a median of 22% from 9 measured ones. That missed our marks, but beat predicting no change between like cases. A 4×4 k-mesh moved r²SCAN's formation energies of seven defects by up to 0.03 eV (about 1%) in a stack on Si that is 12 Å wide, and a Si vacancy's by 0.18 eV (about 5%) in one of 11 Å. The search for forms had one round unless the method says two, and it can miss a lower one, above all in a glass. After one round, a harder search put some charge over 0.1 eV lower in r²SCAN in 18 of 70 random defects, by 0.55 eV on average (19% of those formation energies) and up to 1.3. After two, a third round did so in 8 of 50 others, by 0.47 eV on average (23% of those formation energies) and up to 1.0. A state with fewer than two unpaired electrons had our DFT code's light search for lower electronic states, and its standard one lowered none of 180 such states. In 139 defects, VASP's r²SCAN levels on the same structures differed by 0.02 eV on average (0.8% of the first layer's HSE06 gap).", "notes": ["In r²SCAN charge +2 lies 0.33 eV lower, by its relaxation alone, once the defect has moved to a site nearby, which isn't counted here."], "conventions": "Edges, levels and orbitals count from each functional's own valence edge of monoclinic ZrO₂, where that layer comes nearest to the defect. A formation energy has the Fermi level there, and exchanges atoms with O₂ molecules. Atoms keep their numbers in the clean stack. The near atoms' places count from the defect's centre, with z across the layers. Each is at its periodic image nearest that, so a bond may cross the cell's edge. An IAO charge is an atom's charge in our DFT code's intrinsic atomic orbitals. A distortion includes any shift of whole layers against each other, which so small a cell can exaggerate.", "the_site_in_the_clean_stack_in_HSE06": {"atoms": [{"atom": "O217", "bonds_angstrom": ["Si 1.642", "Zr 2.140", "Zr 2.266"], "bond_angles_degrees": [95.9, 120.0, 137.0], "iao_charge": -0.87}], "distances_between_its_neighbours_angstrom": [2.93, 3.28, 4.1]}, "band_edges_eV": {"HSE06": {"monoclinic ZrO₂": {"valence": 0.0, "conduction": 5.21}, "amorphous SiO₂": {"valence": -0.62, "conduction": 6.85}}, "HISS": {"monoclinic ZrO₂": {"valence": 0.0, "conduction": 6.04}, "amorphous SiO₂": {"valence": -0.69, "conduction": 7.85}}, "TASK": {"monoclinic ZrO₂": {"valence": 0.0, "conduction": 4.91}, "amorphous SiO₂": {"valence": -0.54, "conduction": 7.96}}, "r²SCAN": {"monoclinic ZrO₂": {"valence": 0.0, "conduction": 4.15}, "amorphous SiO₂": {"valence": -0.47, "conduction": 5.9}}, "G₀W₀ from HSE06, in the bulk crystal, on HSE06's scale, with no like correction to the defect's levels": {"known_error": "G₀W₀'s edges aren't shown to be better than the hybrids'. It has no vertex terms or vibrations, its gap of Si is 1.41 eV, or 26% over the 1.12 measured at room temperature, and a start from r²SCAN made seven crystals' gaps 6 to 15% narrower.", "monoclinic ZrO₂": {"valence": -0.73, "conduction": 5.27}}}, "lowest held charges as the Fermi level rises through the gap of monoclinic ZrO₂": {"HSE06": ["+2", "0"], "HISS": ["+2", "0"], "TASK": ["+2", "0"], "r²SCAN": ["+2", "0"]}, "charge_transition_levels": [{"charges": "+2/+1", "eV": {"HSE06": 4.74, "HISS": 5.37, "TASK": 4.33, "r²SCAN": 3.86}, "against monoclinic ZrO₂": {"in the gap": ["HSE06", "HISS", "TASK", "r²SCAN"]}, "in_HSE06": {"both_charges_can_be_the_lowest": false, "note": "The two charges differ in their bonds, so the distortion and any relaxation energy include that rebonding, which may have a barrier.", "from the edges of monoclinic ZrO₂, eV": {"over_valence": 4.74, "under_conduction": 0.47}, "from the edges of amorphous SiO₂, eV": {"over_valence": 5.36, "under_conduction": 2.11}, "at the fixed atoms of charge +1": {"vertical_level_eV": 3.38, "relaxation_energy_eV": 1.35}, "eV in a cell of twice the area": 4.73}}, {"charges": "+2/0", "eV": {"HSE06": 4.07, "HISS": 4.74, "TASK": 3.74, "r²SCAN": 3.31}, "against monoclinic ZrO₂": {"in the gap": ["HSE06", "HISS", "TASK", "r²SCAN"]}, "in_HSE06": {"both_charges_can_be_the_lowest": true, "mass_weighted_distortion_angstrom_root_u": 10.5, "note": "The two charges differ in their bonds, so the distortion and any relaxation energy include that rebonding, which may have a barrier.", "from the edges of monoclinic ZrO₂, eV": {"over_valence": 4.07, "under_conduction": 1.13}, "from the edges of amorphous SiO₂, eV": {"over_valence": 4.7, "under_conduction": 2.78}, "eV in a cell of twice the area": 4.07}}, {"charges": "+1/0", "eV": {"HSE06": 3.41, "HISS": 4.11, "TASK": 3.15, "r²SCAN": 2.76}, "against monoclinic ZrO₂": {"in the gap": ["HSE06", "HISS", "TASK", "r²SCAN"]}, "in_HSE06": {"both_charges_can_be_the_lowest": false, "mass_weighted_distortion_angstrom_root_u": 8.9, "note": "The two charges differ in their bonds, so the distortion and any relaxation energy include that rebonding, which may have a barrier.", "from the edges of monoclinic ZrO₂, eV": {"over_valence": 3.41, "under_conduction": 1.8}, "from the edges of amorphous SiO₂, eV": {"over_valence": 4.03, "under_conduction": 3.44}, "at the fixed atoms of charge 0": {"vertical_level_eV": 1.59, "relaxation_energy_eV": 1.82}, "eV in a cell of twice the area": 3.4}}], "U = E(q+1) + E(q−1) − 2E(q), in eV, by q": {"+1": {"HSE06": -1.33, "HISS": -1.27, "TASK": -1.19, "r²SCAN": -1.1}}, "charge_states": [{"charge": "+2", "formation_energy_eV": {"HSE06": -2.42, "HISS": -3.29, "r²SCAN": -0.67}, "in_HSE06": {"net_spin_moment_mu_B": 0, "atoms": [{"atom": "Si180", "bonds_angstrom": {"O144": 1.578, "O137": 1.619, "O209": 1.624, "O203": 1.695}, "bond_angles_degrees": [94.0, 100.5, 100.7, 110.7, 115.2, 130.3], "iao_charge": 1.76, "iao_charge_in_the_clean_stack": 1.74}, {"atom": "Zr1", "bonds_angstrom": {"O127": 2.014, "O252": 2.015, "O139": 2.047, "O258": 2.119, "O103": 2.2, "O115": 2.295}, "iao_charge": 1.66, "iao_charge_in_the_clean_stack": 1.68}, {"atom": "Zr9", "bonds_angstrom": {"O107": 1.993, "O128": 2.044, "O100": 2.094, "O209": 2.119, "O243": 2.185, "O120": 2.212}, "iao_charge": 1.66, "iao_charge_in_the_clean_stack": 1.64}, {"atom": "Zr6", "bonds_angstrom": {"O204": 1.931, "O123": 2.057, "O91": 2.09, "O115": 2.105, "O223": 2.168, "O110": 2.296}, "iao_charge": 1.61, "iao_charge_in_the_clean_stack": 1.62}, {"atom": "O252", "bonds_angstrom": {"Si169": 1.625, "Zr1": 2.015}, "bond_angles_degrees": [126.1], "iao_charge": -0.89, "iao_charge_in_the_clean_stack": -0.9}], "distances_across_the_defect_angstrom": {"Si180–Zr9": 3.68, "Si180–Zr1": 4.22, "Zr1–Zr9": 4.46}, "new_bonds_angstrom": {"Si180–O203": 1.7}, "broken_bonds_angstrom": {"Zr6–O252": 3.16}, "largest_move_of_a_host_atom_angstrom": {"within 5 Å": 0.96, "beyond": 0.36}, "included_correction_for_periodic_images_eV": 0.23, "near_atoms_angstrom": {"O252": [-1.5, 0.94, -0.76], "O209": [1.9, -0.67, -0.31], "Zr1": [-2.26, -0.43, 0.51], "Zr9": [1.95, 0.88, 1.14], "Si180": [1.29, -1.74, -1.37], "O137": [0.44, -2.69, -0.37], "O100": [0.61, 0.38, 2.66], "O127": [-1.43, -1.95, 1.54], "O139": [-2.03, -1.72, -1.07], "O128": [0.77, 2.53, 1.31], "O115": [-2.01, 1.37, 1.91], "O144": [0.92, -1.16, -2.78], "Si169": [-1.94, 1.15, -2.31], "O200": [-1.16, 0.23, -3.36], "O120": [2.75, -0.94, 2.12], "O243": [3.01, 2.05, -0.38], "O239": [0.78, 3.33, -1.34], "O203": [2.59, -2.83, -1.49], "O223": [-1.38, 3.93, -0.33], "O258": [-4.2, -0.54, -0.32], "O103": [-3.54, -0.69, 2.27], "Zr6": [-2.82, 3.13, 1.09], "O107": [3.28, 1.65, 2.41], "O110": [-1.07, 3.99, 2.3], "O204": [-4.34, 2.44, 0.12], "O91": [-3.84, 2.85, 2.89], "O123": [-3.65, 4.98, 1.41]}}, "change of HSE06's formation energy in a cell of twice the area, eV": 0.01}, {"charge": "+1", "formation_energy_eV": {"HSE06": 2.32, "HISS": 2.08, "r²SCAN": 3.19}, "in_HSE06": {"net_spin_moment_mu_B": 1, "atoms": [{"atom": "Si180", "bonds_angstrom": {"O144": 1.582, "O209": 1.615, "O137": 1.621, "O203": 1.695}, "bond_angles_degrees": [93.5, 98.0, 102.1, 111.5, 115.0, 130.4], "iao_charge": 1.75, "iao_charge_in_the_clean_stack": 1.74}, {"atom": "Zr1", "bonds_angstrom": {"O127": 2.04, "O139": 2.047, "O252": 2.085, "O103": 2.215, "O115": 2.245, "O258": 2.289}, "iao_charge": 1.47, "iao_charge_in_the_clean_stack": 1.68}, {"atom": "Zr9", "bonds_angstrom": {"O128": 2.076, "O107": 2.096, "O209": 2.1, "O100": 2.143, "O243": 2.209, "O120": 2.227}, "iao_charge": 1.49, "iao_charge_in_the_clean_stack": 1.64}], "distances_across_the_defect_angstrom": {"Si180–Zr9": 3.55, "Zr1–Zr9": 4.15, "Si180–Zr1": 4.19}, "new_bonds_angstrom": {"Si180–O203": 1.69}, "largest_move_of_a_host_atom_angstrom": {"within 5 Å": 0.97, "beyond": 0.24}, "hirshfeld_spins": {"Zr1": 0.35, "Zr9": 0.33}, "hyperfine_couplings_MHz": [{"atom": "Zr1", "isotope": "Zr-91", "isotropic": -160.7, "principal_values": [-180.2, -155.9, -146.0]}, {"atom": "Zr9", "isotope": "Zr-91", "isotropic": -85.0, "principal_values": [-106.1, -77.9, -71.0]}, {"atom": "O100", "isotope": "O-17", "isotropic": -12.6, "principal_values": [-19.4, -9.3, -9.1]}, {"atom": "O252", "isotope": "O-17", "isotropic": -8.9, "principal_values": [-14.9, -6.1, -5.7]}], "localised_orbitals": [{"eV": 3.88, "spin": "up", "filling": 1.0, "share_on_the_near_atoms": 0.86, "largest_shares": {"Zr1": 0.29, "Zr9": 0.26, "O100": 0.06, "O252": 0.06}}], "included_correction_for_periodic_images_eV": 0.08, "near_atoms_angstrom": {"Zr1": [-2.09, -0.36, 0.58], "O209": [2.12, -0.66, -0.37], "Zr9": [1.85, 0.83, 1.08], "O252": [-1.88, 1.32, -0.63], "Si180": [1.37, -1.71, -1.35], "O137": [0.57, -2.64, -0.3], "O139": [-1.94, -1.63, -1.01], "O127": [-1.36, -1.97, 1.61], "O100": [0.69, 0.43, 2.83], "O128": [0.74, 2.57, 1.32], "O144": [0.93, -1.12, -2.75], "O115": [-1.96, 1.39, 1.99], "O200": [-1.11, 0.38, -3.08], "Si169": [-2.08, 1.34, -2.24], "O120": [2.72, -0.94, 2.11], "O243": [2.94, 2.07, -0.4], "O239": [0.73, 3.37, -1.37], "O203": [2.64, -2.82, -1.52], "O103": [-3.48, -0.68, 2.28], "O258": [-4.17, -0.5, -0.35], "O107": [3.27, 1.66, 2.38]}}, "change of HSE06's formation energy in a cell of twice the area, eV": 0.01, "higher_forms_without_the_electronic_search": {"HSE06": [{"eV_higher": 0.03, "net_spin_moment_mu_B": 1, "new_bonds_angstrom": {"O139–Si180": 1.87}, "broken_bonds_angstrom": {"Zr6–O252": 2.96}}], "r²SCAN": [{"eV_higher": 0.07, "net_spin_moment_mu_B": 1, "new_bonds_angstrom": {"O139–Si180": 1.87}, "broken_bonds_angstrom": {"Zr6–O252": 2.85}}]}}, {"charge": "0", "formation_energy_eV": {"HSE06": 5.73, "HISS": 6.19, "r²SCAN": 5.95}, "in_HSE06": {"net_spin_moment_mu_B": 0, "atoms": [{"atom": "Si180", "bonds_angstrom": {"O144": 1.665, "O137": 1.684, "O209": 1.694, "Zr1": 2.901}, "bond_angles_degrees": [94.8, 96.4, 99.7, 112.1, 122.0, 127.9], "iao_charge": 1.06, "iao_charge_in_the_clean_stack": 1.74}, {"atom": "Zr1", "bonds_angstrom": {"O127": 2.059, "O139": 2.068, "O252": 2.076, "O258": 2.239, "O115": 2.267, "O103": 2.288, "Si180": 2.901}, "iao_charge": 1.5, "iao_charge_in_the_clean_stack": 1.68}, {"atom": "Zr9", "bonds_angstrom": {"O107": 2.034, "O209": 2.038, "O128": 2.082, "O100": 2.094, "O243": 2.192, "O120": 2.196}, "iao_charge": 1.58, "iao_charge_in_the_clean_stack": 1.64}], "distances_across_the_defect_angstrom": {"Si180–Zr1": 2.9, "Si180–Zr9": 3.06, "Zr1–Zr9": 4.23}, "new_bonds_angstrom": {"Zr1–Si180": 2.9}, "largest_move_of_a_host_atom_angstrom": {"within 5 Å": 0.38, "beyond": 0.18}, "localised_orbitals": [{"eV": 2.19, "spin": "both", "filling": 1.0, "share_on_the_near_atoms": 0.92, "largest_shares": {"Si180": 0.4, "Zr1": 0.14, "O209": 0.08, "O139": 0.06}}], "included_correction_for_periodic_images_eV": 0.0, "near_atoms_angstrom": {"Si180": [0.45, -0.99, -0.78], "O209": [2.01, -0.61, -0.24], "Zr1": [-2.09, -0.34, 0.47], "Zr9": [1.91, 0.87, 1.16], "O252": [-1.98, 1.37, -0.71], "O137": [0.51, -2.59, -0.25], "O144": [0.68, -0.86, -2.42], "O139": [-2.01, -1.66, -1.11], "O100": [0.63, 0.44, 2.76], "O127": [-1.43, -1.97, 1.54], "O128": [0.74, 2.59, 1.32], "O115": [-1.95, 1.41, 1.92], "Si169": [-2.21, 1.43, -2.32], "O200": [-1.3, 0.52, -3.26], "O120": [2.74, -0.9, 2.17], "O243": [2.94, 2.06, -0.36], "O239": [0.7, 3.31, -1.41], "O103": [-3.47, -0.65, 2.26], "O258": [-4.16, -0.49, -0.37], "O107": [3.33, 1.69, 2.36]}}, "change of HSE06's formation energy in a cell of twice the area, eV": 0.0, "higher_forms_without_the_electronic_search": {"r²SCAN": [{"eV_higher": 1.21, "net_spin_moment_mu_B": 0, "new_bonds_angstrom": {"Zr1–O100": 2.61, "Zr1–O137": 2.5, "Zr4–O99": 2.37, "Si180–O203": 1.7}, "broken_bonds_angstrom": {"Zr1–O103": 3.2, "Zr1–O258": 3.43, "Zr4–O137": 3.25}}]}}], "to_add_to_HSE06's_formation_energies_eV": {"with O from monoclinic ZrO₂ that is in equilibrium with the element Zr": -5.4}, "agreement_of_the_functionals": {"formation_energies_of_one_sign": "3 of 3"}, "run_times": ["r²SCAN relaxation in our DFT code, 18 runs (266 to 267 atoms): 86 to 1,074 s each on 16 vCPUs (AMD EPYC, AMD EPYC 9755, Intel Xeon).", "search of the defect's forms with the learned potential PET-MAD, 2 runs (266 atoms): 283 to 374 s each on 16 vCPUs (AMD EPYC).", "r²SCAN single point with a search for lower states in our DFT code, 4 runs (266 to 267 atoms): 264 to 723 s each on 16 vCPUs (AMD EPYC, Intel Xeon).", "r²SCAN rough single points on the proposed forms in our DFT code, 3 runs (266 atoms): 205 to 676 s each on 16 vCPUs (Intel Xeon).", "relaxations with a learned potential, and not DFT, 6 runs (266 atoms): 7 to 16 s each on one shared H100.", "HSE06 relaxation in our DFT code, 3 runs (266 to 267 atoms): 598 to 1,918 s each on 16 vCPUs (AMD EPYC, Intel Xeon).", "HSE06 single point with a search for lower states in our DFT code, 6 runs (266 to 267 atoms): 864 to 2,452 s each on 32 vCPUs (AMD EPYC, Intel Xeon).", "HSE06 relaxation in our DFT code, 2 runs (266 atoms): 557 to 829 s each on 32 vCPUs (AMD EPYC, AMD EPYC 9755).", "HISS single point with a search for lower states in our DFT code, 3 runs (266 atoms): 1,099 to 3,837 s each on 32 vCPUs (AMD EPYC, Intel Xeon).", "HISS single point with a search for lower states in our DFT code (267 atoms): 72 s on one H100.", "TASK single point with a search for lower states in our DFT code, 4 runs (266 to 267 atoms): 221 to 714 s each on 16 vCPUs (AMD EPYC, Intel Xeon).", "HSE06 relaxation in our DFT code (534 atoms): 2,003 s on 60 vCPUs (Intel Xeon).", "HSE06 relaxation in our DFT code, 3 runs (533 atoms): 49 to 104 s each on one H100."]}